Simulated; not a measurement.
{"formula": "SnO2", "space_group": "P4_2/mnm", "property": "point defect", "of": {"defect": "interstitial K"}, "method": {"name": "DD-RSH-CAM supercell at one k-point, with the atoms relaxed from where r²SCAN left them after a search in PBEsol, and corrected for its size, with r²SCAN's changes of energy in a larger supercell of 144 atoms", "program": "VASP 6.6.1, with our DFT code for the band gap and the permittivities, and pydefect 0.10.1 for the correction", "known_error": "This sort of defect wasn't checked systematically, but donors' levels deeper than 0.1 eV were 0.4 eV from measured ones on average, and anion vacancies' 0.2 eV; those tests had no larger supercell and no relaxation in the hybrid. This method failed a later check on impurities of many sorts, though it would have passed without the cases in Ge. It missed 6 of 24 measured levels, and we allowed at most a fifth. With each missed one put at a band edge, it was off by 19% of the gap on average, and a guess of mid-gap by 28%. That leaves out 82 more, which it hadn't settled or hadn't been run for. Of the 17 in hosts other than Ge it missed 3, and was off by 14%, against that guess's 25%."}, "notes": ["Charges from +1 to −1 were calculated, in a supercell of 72 atoms whose images lie 9.5 Å apart. There, at one mean-value k-point, away from Γ, VASP relaxed eight defect structures with PBEsol, and then, with r²SCAN, the best at each charge that the defect held. A relaxation stops, often at its first step in the second functional, once it is predicted to gain under 4 meV more in the first or 8 meV in the second, and that gain is counted. One that runs out of steps may have up to 50 meV left. The size correction (after Kumagai and Oba) uses a static permittivity of 9.6 to 11.9 by axis.", "Only its likeliest places were calculated, so a lower one may have been missed. Only the nearest neighbours are listed, so longer bonds may be left out.", "The remaining notes are on the crystal's structure and ground state.", "The gap of an oxide of Zn, Cd, In or tetravalent Sn in r²SCAN is often half the real one."], "caution": "Some of these results are doubtful; see the notes after them.", "structure": {"cell": {"a": 4.76, "c": 3.201}, "sites": [["Sn", "2a", 0, 0, 0], ["O", "4f", 0.3059, 0.3059, 0]], "relaxed_in": "r²SCAN", "starting_structure": "a measured one from the Crystallography Open Database"}, "values": {"host_band_gap_eV": 4.15, "stable_charges": [1, 0], "transition_levels": [{"charges": "+1/0", "above_valence_band_eV": 4.12, "below_conduction_band_eV": 0.03, "kind": "shallow donor"}]}, "ground_state": {"method": "r²SCAN", "program": "our DFT code", "energy_above_hull_meV_per_atom": 0, "magnetic_order": "none"}, "notes_on_the_results": {"notes": ["VASP then relaxed the perfect cell and two of the defect's structures in DD-RSH-CAM, on the same lattice. The perfect cell's atoms moved by up to 0.01 Å, which gained 0.01 eV, and the defect's structures were given the same moves beforehand. The valence-band top is the perfect cell's highest level, moved by r²SCAN's step from its k-point to the true top. The gap of 4.15 eV is DD-RSH-CAM's by our DFT code on r²SCAN's structure, plus the 0.01 eV by which relaxing widened it at the cell's k-point. These values leave out spin–orbit coupling, which hardly changes the ground state's gap. DD-RSH-CAM's share of exact exchange falls from 100% at short range to 24% at long range, which is the inverse of the crystal's electronic permittivity, and is half way between at 0.3 Å.", "With r²SCAN, VASP also relaxed the states that are stable or nearly so in a larger supercell, of 144 atoms whose images lie 13.5 Å apart, and corrected them likewise. That changed their energies by +0.10 eV at +1. DD-RSH-CAM wasn't run in that cell, and its energies at those charges are given the same changes.", "As the Fermi level rises through the gap, the defect's charge goes from +1 to 0. (+1/0) is shallow: no deeper state of its electron was found, and a hydrogen-like model with a calculated band mass of 0.22 free-electron masses binds it by roughly 0.025 eV. No negative state was found to be stable in the gap.", "Counting from the valence-band top, the study from r²SCAN's energies, in HSE06's gap of 2.8 eV, has (+1/0) shallow, about 0.025 eV from the conduction-band bottom by a hydrogen-like model.", "At a charge of +1, it has 6 O at 2.26 to 2.70 Å and 2 Sn at 2.73 Å.", "In DD-RSH-CAM some of the charge is in a band at a charge of 0, so that state is left out.", "The defect's own relaxation in DD-RSH-CAM gained 0.07 eV at +1.", "These further numbers aren't settled. A state at a charge of 0 isn't counted, since some of the charge is in a band. If it is counted, then by DD-RSH-CAM's own states, at +1 and 0, (+1/0) lies 0.23 eV inside the conduction band. The energy of so spread an electron depends on the cell. At its one k-point, the perfect crystal's lowest empty level lies 1.06 eV above the conduction-band bottom, and the electron gains up to 0.45 eV by exchange with itself.", "A shallow level's depth isn't the hybrid's own, since the model takes its mass and permittivity from the study in r²SCAN. In our tests on nine oxides of Zn, Cd or main-group metals, DD-RSH-CAM's gap was always wider than the measured one, by 0.7 eV on average. So this gap may be too wide, and levels may lie nearer one edge or both than is given.", "The functionals r²SCAN, HSE06 and DD-RSH-CAM agree that this defect can turn positive (a donor level), and that it is stable at a charge of +1 and 0. A level counts here however deep it is, and needn't dope the crystal. The one level that can be compared is (+1/0): r²SCAN, HSE06 and DD-RSH-CAM make it shallow by the same hydrogen-like model, and differ by under 1% of the gap. These results aren't independent: each hybrid starts from r²SCAN's structures and spins and tries no other charge, and r²SCAN takes HSE06's band edges.", "Across a series of dopants between the atoms in this crystal, r²SCAN and HSE06 agree on the trend of the levels that both give as values. Among 9 dopants, 13 pairs of those levels have the same charges and lie at least 5% of the gap apart in some functional, and both put 13 of these pairs in the same order. That leaves out any level that one of them doesn't settle, on which they may agree less. On whether a dopant can turn positive, negative, both or neither anywhere in the gap, they agree for 8 of the 8 whose stable charges both give. DD-RSH-CAM has too few of those levels to be compared."]}, "run_times": {"this_property": ["Our DFT code, r²SCAN DFPT permittivity and Born charges with their ground state (6 atoms, 192 k-points, further k-points of its own for the field's response): 23 s on 4 vCPUs (Intel Xeon 6975P-C).", "Our DFT code, RPA@r²SCAN dielectric matrix at one q-point with its ground state (6 atoms, 8 k-points, 651 empty bands, 150 eV screening cutoff): 4 s on 4 vCPUs (AMD EPYC).", "Our DFT code, DD-RSH-CAM single point (6 atoms, 175 k-points): 8 s on 16 vCPUs (AMD EPYC).", "Our DFT code, r²SCAN single point (6 atoms, 175 k-points): 2 s on 4 vCPUs (AMD EPYC).", "Our DFT code, HSE06 single point (6 atoms, 175 k-points): 9 s on 16 vCPUs (AMD EPYC).", "Our DFT code, r²SCAN single point with band energies (6 atoms, 250 k-points, bands at 4 k-points): 5 s on 4 vCPUs (AMD EPYC).", "Our DFT code, r²SCAN DFPT Γ-point phonons, permittivity and Born charges with their ground state (6 atoms, 192 k-points, further k-points of its own for the field's response): 4 s on one H100 GPU.", "pydefect, finite-size charge corrections, 10 runs: 2 to 3 s each on 4 vCPUs (AMD EPYC), summing to 27 s.", "Its runs, timed or not, include those on the perfect crystal, and the semilocal search for the defect's structures."]}}